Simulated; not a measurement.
{"formula": "Sc2WO6", "space_group": "P4_2/mnm", "property": "point defect", "of": {"defect": "F on O's site", "site": ["O", "4f", 0.2875, 0.2875, 0]}, "method": {"name": "r²SCAN supercell at one k-point, searched from several starting structures in PBEsol, relaxed in VASP, given its energies by single points in our DFT code, corrected for its size, and set against HSE06's band edges", "program": "VASP 6.6.1 for the supercells' structures, with our DFT code for their energies, our DFT code for the band edges and the permittivity, and pydefect 0.10.1 for the correction", "known_error": "Twenty donors' levels were 0.15 eV from measured ones on average, but the seven deeper than 0.1 eV were 0.4 off and the worst 1.4; formation energies were 0.5 eV off for Schottky and Frenkel pairs, nearly all in halides, and a like calculation of neutral oxygen vacancies was 0.8 eV off. All those tests but the oxygen vacancies' had VASP's energies for the supercells, and not our DFT code's. The cells weren't relaxed again in our DFT code, which would usually change the energies only slightly. A capture's relaxation and emission peak are more sensitive to that."}, "notes": ["Only the nearest neighbours are listed, so longer bonds may be left out. In such a compound of W, HSE06's gap may be too wide as well as too narrow, and the levels' depths err with it. The edges' error also passes into the formation energies of charged states, and of those with a shallow or localised carrier.", "The remaining notes are on the crystal's structure and ground state.", "The gap in r²SCAN is typically 20 to 30% too narrow, by our tests.", "With spin–orbit coupling a gap in r²SCAN is usually too narrow, so it needn't be nearer the real one than the gap without."], "caution": "Some of these results are doubtful; see the notes after them.", "structure": {"cell": {"a": 4.755, "c": 9.333}, "sites": [["Sc", "4e", 0, 0, 0.3336], ["W", "2a", 0, 0, 0], ["O", "4f", 0.2875, 0.2875, 0], ["O", "8j", 0.3102, 0.3102, 0.347]], "relaxed_in": "r²SCAN", "starting_structure": "a calculated one from the Alexandria database"}, "values": {"host_band_gap_eV": 3.93, "stable_charges": [1, 0], "further_charges_may_be_stable": true, "transition_levels": [{"charges": "+1/0", "above_valence_band_eV": 3.2, "below_conduction_band_eV": 0.73, "kind": "electron localised at the defect"}], "formation_energy_with_fermi_level_at_valence_band_top_eV": {"+1": -2.68, "0": 0.52}, "formation_energy_with_fermi_level_in_mid_gap_eV": -0.71, "growth_for_these_energies": {"favours_the_defect": "most", "chemical_potentials_from_elements_at_0_K_eV": {"F": -3.97, "O": -2.9}, "in_equilibrium_with": ["solid Sc₆WO₁₂ from Alexandria", "solid W₁₇O₄₇ from the Materials Project", "solid ScOF from the Materials Project"]}, "unpaired_electrons": {"+1": 0, "0": 1}, "capture_of_a_carrier": {"charge_before": 0, "captures": "hole", "zero_phonon_line_eV": 3.2, "relaxation_energy_eV": 0.86, "mean_phonon_energy_meV": 90, "huang_rhys_factor": 9.6, "classical_barrier_to_nonradiative_capture_eV": 1.6, "emission_peak_if_radiative_eV": 2.34, "emission_width_at_300_K_eV": 0.67}}, "ground_state": {"method": "r²SCAN", "program": "our DFT code", "energy_above_hull_meV_per_atom": 9, "magnetic_order": "none"}, "notes_on_the_results": {"notes": ["Charges from +1 to −1 were calculated, in a supercell of 72 atoms whose images lie 9.5 Å apart. There, at one mean-value k-point, away from Γ, VASP relaxed eleven defect structures with PBEsol, and then, with r²SCAN, the best at each charge that the defect held. A relaxation stops, often at its first step in the second functional, once it is predicted to gain under 4 meV more in the first or 8 meV in the second, and that gain is counted. One that runs out of steps may have up to 50 meV left. The size correction (after Kumagai and Oba) uses a static permittivity of 34. Of two sites it is on the one that is lowest at a charge of +1, by 0.22 eV in PBEsol. Its other charges were started only there, and on another site its levels may differ.", "Aligned by the mean electrostatic potential, HSE06's valence-band top lies 0.66 eV below r²SCAN's, and its conduction-band bottom 0.45 eV above r²SCAN's, whose gap is 2.81 eV with the supercell's settings. These values leave out spin–orbit coupling, which narrows the ground state's gap by 0.10 eV. Unless it is said below, a deep level stays put while those edges move, so its depth changes by that edge's shift.", "The formation energies and levels are from single points in our DFT code with r²SCAN, at the same k-point, on the structures that VASP relaxed: the perfect cell's and the defect's at a charge of +1, and also as the trapped electron distorts it. The elements' energies are our DFT code's too, as the chemical potentials are. The structures, the spins, the orbitals that decide which states count and the relaxation that follows a capture are VASP's. So are r²SCAN's own gap and band edges above, and the energy by which the perfect crystal traps a carrier, which therefore compares only roughly with the energies here.", "At the level (+1/0) the electron is localised on a single W (one with 6 O neighbours). Its energy is taken from the orbital that it fills, in the distorted cell with that orbital empty, since r²SCAN would spread it out, and moves with the conduction-band bottom from r²SCAN to HSE06. It isn't known whether the defect can turn negative, since no starting structure put a second electron into the first one's distortion.", "At a charge of +1, it has 2 Sc at 2.16 Å and 1 W at 2.21 Å, where O had 1 W at 1.93 Å and 2 Sc at 2.11 Å. At a charge of 0 the defect has the localised electron. 68% of its orbital is on one W. The W's 6 bonds to O, of 1.92 Å, change by between −0.01 and +0.09 Å.", "At a charge of 0 the defect can capture a hole from the valence-band top, which frees 3.20 eV. The atoms then move, by 0.9 amu^½ Å in mass-weighted distance, and give 0.86 eV to phonons, so the emission peaks at 2.34 eV. Of that relaxation, 0.29 eV is the correction for the cell's size, mostly for the ions' polarisation beyond it. The motion and its forces are only those within the cell. By the forces that set off that motion, the phonons' mean energy is 90 meV, and so the Huang–Rhys factor is 9.6. That makes the band 0.65 eV wide at half its height in the cold, and 0.67 eV at 300 K. The two states' parabolas cross 1.6 eV up, which is the classical barrier to capture without light. Any error in HSE06's gap passes into these energies. Stiff modes rule the phonons' mean energy, so the Huang–Rhys factor is a lower bound. The hole is taken from its band's edge, though by this method it first traps itself in this crystal, by 0.43 eV, which would lower the zero-phonon line by as much. In our tests in GaN, this method's emission peaks were 0.15 to 0.9 eV too low.", "At a charge of −1 the extra electrons spread widely from each of the search's usual starting structures that settled in PBEsol, whose conduction band lies too low. So four distorted starting structures were relaxed again at a k-point where that band lies 0.12 eV higher. None gave a settled structure with those electrons localised in the gap. A DX centre isn't ruled out.", "By this method an electron also traps itself in the perfect crystal, by 0.53 eV, so no more than the rest of its depth binds it to the defect.", "F₂ and O₂ are taken as no richer than at 1000 K and 1 bar, and all else is at 0 K. With the Fermi level less than 2.68 eV above the valence-band top its energy is below zero, so it would form until it had pushed the Fermi level back.", "The remaining notes are on the crystal's structure and ground state.", "The crystal lies 9 meV per atom above another structure of this formula, one built by analogy with a form of Sc₂TeO₆, in space group P321."]}, "run_times": {"this_property": ["Our DFT code, r²SCAN single point, 4 runs: from 6 s (18 atoms, 75 k-points) to 2.0 min (72 atoms, 1 k-point) on 4 vCPUs, summing to 2.8 min.", "Our DFT code, HSE06 single point with band energies (18 atoms, 75 k-points, bands at 3 k-points): 92 s on 16 vCPUs (AMD EPYC).", "Our DFT code, r²SCAN single point with band energies (18 atoms, 108 k-points, bands at 4 k-points): 9 s on 4 vCPUs (AMD EPYC).", "Our DFT code, r²SCAN DFPT Γ-point phonons, permittivity and Born charges with their ground state (18 atoms, 64 k-points, further k-points of its own for the field's response): 36 s on 16 vCPUs (AMD EPYC).", "pydefect, finite-size charge corrections, 17 runs: 2 to 5 s each on 4 vCPUs (AMD EPYC), summing to 57 s.", "Our DFT code, r²SCAN single point with band energies (18 atoms, 108 k-points, bands at 14 k-points): 34 s on 4 vCPUs (Intel Xeon).", "Its runs, timed or not, include those on the perfect crystal, and any on an element, but not those behind its hull of competing phases."]}}